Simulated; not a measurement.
{"formula": "K2LiZnF6", "space_group": "Fm-3m", "property": "magnetic ground state among collinear orders", "method": {"name": "r²SCAN", "program": "dft", "known_error": "On oxides and halides that come out as metals without a U in our tests, it told rightly whether a magnet has a net moment or is an antiferromagnet in 25 of 44, and gave moments to 32 of 38 that have no magnetic order. Its competing phases and elements may have used any of our builds. Put on one zero, their energies agreed within 0.13 meV per atom in nine of ten, but about one magnetic run in fifty ended in another state."}, "notes": ["The moments are spins alone, and a site's is that within a sphere whose radius is about 0.4 of its atom's shortest bond.", "Without a U, r²SCAN can turn an insulating oxide or halide with moments into a metal.", "r²SCAN can give a metal moments that are too large, or that the real one lacks, and can choose the wrong order."], "caution": "Some of these results are doubtful; see the notes after them.", "structure": {"cell": {"a": 7.944}, "sites": [["K", "8c", 0.25, 0.25, 0.25], ["Li", "4a", 0, 0, 0], ["Zn", "4b", 0.5, 0.5, 0.5], ["F", "24e", 0.2557, 0, 0]], "relaxed_in": "r²SCAN", "starting_structure": "a calculated one from the Alexandria database"}, "values": {"magnetic_order": "ferromagnetic", "kind_of_order_is_decided_in_this_method": true, "net_moment_μB_per_formula_unit": 1.0, "magnetisation_T": 0.093, "site_moments_μB": {"Zn": 0.27, "F": 0.12}, "spin_polarisation_at_fermi_level_percent": -100, "whole_band_gap_of_the_insulating_spin_eV": 8.02, "list_of_orders": [{"order": "parallel spins", "energy_meV_per_magnetic_atom": 0}, {"order": "spins opposed in 1/4 of the Zn–Zn pairs at 5.62 Å", "energy_meV_per_magnetic_atom": 12.8}, {"order": "spins opposed in half of the Zn–Zn pairs at 5.62 Å", "energy_meV_per_magnetic_atom": 22}, {"order": "spins opposed in 2/3 of the Zn–Zn pairs at 5.62 Å", "energy_meV_per_magnetic_atom": 51}]}, "ground_state": {"method": "r²SCAN", "program": "dft", "energy_above_hull_meV_per_atom": 0}, "notes_on_the_results": {"notes": ["By their coarse meshes of k-points, the list's energies can be several meV off.", "The polarisation is averaged over about 0.1 eV, and is negative since it favours the minority spin.", "This is the lowest state found from nine collinear starts. The list's distances and energies, per Zn, are from rougher runs with fewer k-points, on the structure relaxed from parallel spins. With the two compared states relaxed and with the full k-points, the best other state of short period (spins opposed in half of the pairs at 5.62 Å) lies 19.1 meV per Zn higher. An order that turns over less often, as with two layers up and two down, or unevenly, as with one spin in four, lies closer to parallel spins, at +10.5 meV per Zn with the full k-points, but isn't counted as the best other state. The list leaves out the state without moments, which lies at +129.", "The Zn ions lie on a symmetry axis and, by a rough count from the net moment, may have their d level partly filled. Uniform strains that split it led to no clearly lower state, but no run started from a Jahn–Teller distortion that alternates from ion to ion. So r²SCAN could have missed a gap that needs such a distortion, or an order of the orbitals or charges.", "It is a half-metal, with its gap in the majority spin."]}}